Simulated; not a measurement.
{"formula": "CdGaSbSe", "space_group": "R3m", "property": "shifts of the vibrations at Γ with pressure", "method": {"name": "harmonic modes at Γ, from force constants by displacements in r²SCAN+rVV10, in cells with 2% less and more volume, with the shape and atoms relaxed", "program": "The DFT code, with our own scripts for the modes and their slopes", "known_error": "In our tests on 14 insulators without moments, half of 62 measured slopes, all under 10 cm⁻¹ per GPa, were met within 0.4, and nine in ten within 1.1."}, "notes": ["A Grüneisen parameter is −d ln ν/d ln V, and a slope is that times the frequency over the bulk modulus, both at zero pressure and 0 K.", "Under 50 cm⁻¹ neither a Grüneisen parameter nor a slope counts as a value, since a small error in the forces can change them much.", "In our tests, two codes' Grüneisen parameters differed by up to 0.15 for lines above 170 cm⁻¹, and mostly by up to 0.4 for those from 90 to 150, and none under 90 was compared. For a line near 90 cm⁻¹ that pressure softens fast, they were −5.9 and −4.4.", "Polar modes are taken at their transverse frequencies.", "The values leave out spin–orbit coupling.", "The remaining notes are on the crystal's structure and ground state.", "Without spin–orbit coupling, a narrow gap in r²SCAN+rVV10 of a compound of Sb, Te, Hg or Tl can be too wide as well as too narrow.", "With spin–orbit coupling a gap in r²SCAN+rVV10 is usually too narrow, so it needn't be nearer the real one than the gap without."], "structure": {"cell": {"a": 4.305, "c": 21.238}, "sites": [["Cd", "3a", 0, 0, 0], ["Ga", "3a", 0, 0, 0.4956], ["Sb", "3a", 0, 0, 0.8692], ["Se", "3a", 0, 0, 0.3799]], "relaxed_in": "r²SCAN+rVV10", "starting_structure": "a guess, made by putting other elements into a structure that a learned potential had relaxed, and scaling its cell"}, "values": {"highest_mode_slope_cm-1_per_GPa": 5.6, "highest_mode_gruneisen_parameter": 1.34, "least_gruneisen_parameter_of_modes_from_50_cm-1": 1.1, "modes": [{"frequency_cm-1": 39, "symmetry": "E", "allowed_in": "Raman and infrared", "gruneisen_parameter": null, "slope_cm-1_per_GPa": null, "kinetic_energy_and_motion": "Cd 35%, Sb 31%, Ga 18%"}, {"frequency_cm-1": 141, "symmetry": "A1", "allowed_in": "Raman and infrared", "gruneisen_parameter": 1.1, "slope_cm-1_per_GPa": 2.8, "kinetic_energy_and_motion": "Cd 52%, Se 31%, Ga 17%"}, {"frequency_cm-1": 162, "symmetry": "E", "allowed_in": "Raman and infrared", "gruneisen_parameter": 1.8, "slope_cm-1_per_GPa": 5.5, "kinetic_energy_and_motion": "Se 64%, Cd 35%"}, {"frequency_cm-1": 173, "symmetry": "A1", "allowed_in": "Raman and infrared", "gruneisen_parameter": 1.33, "slope_cm-1_per_GPa": 4.3, "kinetic_energy_and_motion": "Sb 66%, Cd 18%"}, {"frequency_cm-1": 226, "symmetry": "A1", "allowed_in": "Raman and infrared", "gruneisen_parameter": 1.37, "slope_cm-1_per_GPa": 5.7, "kinetic_energy_and_motion": "Ga 63%, Se 35%; stretches Ga–Se"}, {"frequency_cm-1": 227, "symmetry": "E", "allowed_in": "Raman and infrared", "gruneisen_parameter": 1.34, "slope_cm-1_per_GPa": 5.6, "kinetic_energy_and_motion": "Ga 64%, Sb 36%; stretches Ga–Sb"}], "bulk_modulus_GPa": 54, "percent_change_of_axes_for_1_percent_of_volume": {"a": 0.35, "c": 0.3}}, "ground_state": {"method": "r²SCAN+rVV10", "program": "dft", "energy_above_hull_meV_per_atom": 13, "magnetic_order": "none"}, "notes_on_the_results": {"notes": ["A separate calculation of its harmonic spectrum, by frozen waves, found no imaginary mode at its own wavevectors."]}, "run_times": {"this_property": ["r²SCAN+rVV10 relaxation in a fixed cell, 5 runs (4 atoms, 392 k-points): from 13 s (1 step) to 24 s (4 steps) on 4 vCPUs (AMD EPYC), summing to 92 s.", "r²SCAN+rVV10 finite-difference Γ-point phonons with their ground state, 4 runs (4 atoms): from 19 s (392 k-points) to 2.0 min (1,372 k-points) on 16 vCPUs, summing to 3.8 min.", "Together these used 67 vCPU-minutes."]}}